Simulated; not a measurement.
{"formula": "TlAuVCl6", "space_group": "P1", "property": "magnetic ground state among collinear orders", "method": {"name": "r²SCAN+U+rVV10 (U = 1 eV on V)", "program": "dft", "known_error": "On oxides and halides with a U in our tests, it told rightly whether a magnet has a net moment or is an antiferromagnet in 158 of 184, missed measured ordered moments by 0.3 μB on average, and gave an order to 10 of 11 that really have none. Its competing phases and elements may have used any of our builds. Put on one zero, their energies agreed within 0.13 meV per atom in nine of ten, but about one magnetic run in fifty ended in another state."}, "notes": ["The moments are spins alone, and a site's is that within a sphere whose radius is about 0.4 of its atom's shortest bond.", "A label such as Cl3 counts that element's sites, in the structure's order.", "The values with spin–orbit coupling rest on a further run, with no atom moved and the spins started along c. All the others leave it out.", "In our tests on five chlorides and bromides, the gap in r²SCAN with a U was up to 1.5 eV too narrow.", "A U can give moments to a compound with one d electron that really has none, as it does the metal SrVO₃, and VO₂, whose ions really pair."], "caution": "Some of these results are doubtful; see the notes after them.", "structure": {"cell": {"a": 6.495, "b": 6.685, "c": 6.775, "alpha": 122.1, "beta": 99.35, "gamma": 97.19}, "sites": [["Tl", "1a", 0, 0, 0], ["Au", "1a", 0.0928, 0.277, 0.7688], ["V", "1a", 0.655, 0.5592, 0.2996], ["Cl", "1a", 0.306, 0.6216, 0.1235], ["Cl", "1a", 0.4883, 0.1929, 0.2044], ["Cl", "1a", 0.5533, 0.773, 0.6363], ["Cl", "1a", 0.7001, 0.4263, -0.0642], ["Cl", "1a", 0.8622, 0.9644, 0.4019], ["Cl", "1a", 0.9742, 0.5369, 0.4722]], "relaxed_in": "r²SCAN+U+rVV10 (U = 1 eV on V)", "starting_structure": "a calculated one from the Alexandria database"}, "values": {"magnetic_order": "ferromagnetic", "kind_of_order_is_decided_in_this_method": false, "net_moment_μB_per_formula_unit": 1.0, "magnetisation_T": 0.049, "site_moments_μB": {"V": 1.02, "Cl3": -0.06, "Cl4": -0.06}, "with_spin_orbit": {"sizes_of_spin_moments_μB": {"V": 1.03}, "net_spin_moment_μB_per_formula_unit": 1.0}, "without_it_on_the_same_k_points": {"sizes_of_spin_moments_μB": {"V": 1.02}, "net_spin_moment_μB_per_formula_unit": 1.0}, "list_of_orders": [{"order": "parallel spins", "energy_meV_per_magnetic_atom": 0}, {"order": "spins opposed in all of the V–V pairs at 6.50 Å, all at 6.52 Å and none at 6.69 Å", "energy_meV_per_magnetic_atom": 0.6}, {"order": "spins opposed in none of the V–V pairs at 6.50 Å, none at 6.52 Å and all at 6.69 Å", "energy_meV_per_magnetic_atom": 0.7}, {"order": "spins opposed in all of the V–V pairs at 6.50 Å, all at 6.52 Å and all at 6.69 Å", "energy_meV_per_magnetic_atom": 0.8}]}, "ground_state": {"method": "r²SCAN+U+rVV10", "program": "dft", "energy_above_hull_meV_per_atom": 106}, "notes_on_the_results": {"notes": ["By their coarse meshes of k-points, the list's energies can be several meV off.", "The crystal's relaxation moved far from the starting structure.", "The magnetic order is undecided, since the lowest states are too close to rank with confidence. One of them has opposed spins and no net moment, and the values are for another.", "This is the lowest state found from 13 collinear starts. The list's distances and energies, per V, are from rougher runs with fewer k-points, on the structure relaxed from parallel spins. With the full k-points, and relaxed only where that promised a gain, the best other state lies 0.6 meV per V higher. The gap depends on the order: in r²SCAN+U+rVV10 and on the same k-points, another state, with opposed spins and no net moment, has a gap that is 0.16 eV wider. The list leaves out further states, from +3.1 up.", "The electrons with a U may settle in several states, and this is the lowest that a search found in this cell."]}}